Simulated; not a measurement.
{"formula": "MnRhZn4", "space_group": "Immm", "property": "magnetic moments under pressure", "method": {"name": "r²SCAN, from cells of slightly less and more volume with the shape and atoms relaxed, at 0 K", "program": "dft", "known_error": "In our tests of r²SCAN on three strongly magnetic metals, the net moment's fall with pressure was within 12% of the measured one in two of them, but three times too small in YFe₂, and in 29 crystals whose d ln m/d ln V was 1 or more, another meta-GGA found no magnetic order in half, and typically differed by a factor of two in the rest."}, "notes": ["The remaining notes are on the crystal's structure and ground state.", "r²SCAN can give a metal moments that are too large, or that the real one lacks, and can choose the wrong order."], "structure": {"cell": {"a": 4.223, "b": 5.35, "c": 7.297}, "sites": [["Mn", "2a", 0, 0, 0], ["Rh", "2d", 0.5, 0, 0.5], ["Zn", "8l", 0, 0.2493, 0.3346]], "relaxed_in": "r²SCAN", "starting_structure": "a calculated one from the Alexandria database"}, "values": {"log_moment_slope_with_log_volume": 0.39, "hydrostatic_bulk_modulus_GPa": 132}, "ground_state": {"method": "r²SCAN", "program": "dft", "energy_above_hull_meV_per_atom": 11, "magnetic_order": "antiferromagnetic"}, "notes_on_the_results": {"notes": ["With 2% less and more volume (steps of 0.02 in ln V), and the shape and atoms relaxed, in the same magnetic order, the pressure changes by +2.76 and −2.51 GPa, which is a bulk modulus of 132 GPa. Each 1% of volume changes a by 0.31%, b by 0.35% and c by 0.34%.", "The integral of the spin density's size, which is 0.75 μB per atom, changes by −0.80% when squeezed and by +0.77% when stretched, so d ln m/d ln V is 0.39."]}, "run_times": {"this_property": ["r²SCAN relaxation in a fixed cell, 7 runs (12 atoms, 576 k-points, spin-polarised): from 33 s to 4.5 min (both of those: 3 steps) on 16 vCPUs, summing to 10 min."]}}